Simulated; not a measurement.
{"formula": "Hf3Pt2Si3", "space_group": "Cmcm", "property": "electric field gradients and quadrupole couplings", "method": {"name": "r²SCAN", "program": "dft", "known_error": "These runs use's own PAW data, which differ from the ground state's."}, "notes": ["The gradients are for atoms at rest. Vzz is the tensor's principal value of largest size. A coupling is the size of eQVzz/h, for the isotope's tabulated quadrupole moment Q (Stone, IAEA, INDC(NDS)-0833, 2021). A site's number counts its element's sites in the structure's order.", "Spin–orbit coupling is left out, which can move the gradients at and beside Hf and Pt. In our tests it moved some heavy elements' by next to nothing, and Bi's in Bi₂Se₃ by over half.", "We haven't compared a gradient at Pt with measurement, so the known error doesn't cover it."], "caution": "Some of these results are doubtful; see the notes after them.", "structure": {"cell": {"a": 3.929, "b": 10.268, "c": 13.025}, "sites": [["Hf", "4c", 0, 0.1373, 0.25], ["Hf", "8f", 0, 0.4351, 0.1218], ["Pt", "8f", 0, 0.2772, 0.5907], ["Si", "4c", 0, 0.8528, 0.25], ["Si", "8f", 0, 0.1012, 0.0408]], "relaxed_in": "r²SCAN", "starting_structure": "a guess, made by putting other elements into another crystal's structure, and relaxing or resizing it with learned potentials"}, "values": {"sites": {"Hf1": {"Vzz_1e21_V_per_m2": -9.74, "asymmetry": 0.07, "isotope": "177Hf", "quadrupole_coupling_size_MHz": 793, "highest_NQR_line_MHz": 170}, "Hf2": {"Vzz_1e21_V_per_m2": 5.36, "asymmetry": 0.89, "isotope": "177Hf", "quadrupole_coupling_size_MHz": 437, "highest_NQR_line_MHz": 85.7}, "Pt": {"Vzz_1e21_V_per_m2": 9.99, "asymmetry": 0.99}, "Si1": {"Vzz_1e21_V_per_m2": -2.64, "asymmetry": 0.45}, "Si2": {"Vzz_1e21_V_per_m2": 1.33, "asymmetry": 0.28}}}, "ground_state": {"method": "r²SCAN", "program": "dft", "energy_above_hull_meV_per_atom": 34, "magnetic_order": "none"}, "notes_on_the_results": {"notes": ["By Löwdin's projections in the DFT code, Pt's d orbitals hold 8.93 electrons, and dxy + dx²−y² − (dxz + dyz)/2 − dz² is −0.02, with z along the axis of Vzz. These counts move charge from anions to cations, so they compare only between sites with like neighbours, and to about 0.03 electron. A positive imbalance makes Vzz more positive, but uneven p orbitals, which aren't counted, often outweigh it.", "The gradient at Pt is what is left of large parts that cancel.", "At Hf1, Hf2, Si1 and Si2, a coarser mesh of k-points may change the gradient by up to a quarter, or by 0.04 × 10²¹ V/m² where it is small.", "Where the asymmetry is near 1, Vzz's sign and axis say little."]}, "run_times": {"this_property": ["r²SCAN single point with electric field gradients (16 atoms, 768 k-points): 4.6 min on 4 vCPUs (Intel Xeon).", "r²SCAN single point with electric field gradients on a coarser k-mesh as a check (16 atoms, 450 k-points): 2.3 min on 4 vCPUs (Intel Xeon).", "r²SCAN single point (16 atoms, 450 k-points): 44 s on 16 vCPUs (Intel Xeon).", "Together these used 39 vCPU-minutes."]}}